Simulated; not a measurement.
{"formula": "NaMn(CO3)2", "space_group": "P-1", "property": "effective masses", "method": {"name": "r²SCAN+U without spin–orbit coupling or phonons, as the bare bands' conductivity masses, averaged over each edge's carriers at 300 K", "program": "The DFT code and BoltzTraP2 26.3.1"}, "notes": ["A carrier's mass is the harmonic mean over directions.", "The distance to the next band is the least at one k-point, among the states within 0.1 eV of the edge.", "The moments are held in their order, which a real crystal may have lost at 300 K. Another order, even of nearly the same energy, can halve or double a heavy mass.", "Values are capped at 50 mₑ. A heavier mass is only rough, and the interpolation's noise can make it far too light.", "These masses can depend strongly on the U, and with the same U two codes differed by a quarter in one of our tests. Real carriers in such a crystal may hop as small polarons, which are left out.", "The remaining notes are on the crystal's structure and ground state.", "In our tests on oxides, the gap in r²SCAN with a U missed measured ones by 0.5 eV on average, and was about as often too wide as too narrow.", "r²SCAN+U can choose the wrong magnetic order, or give one to a crystal that really has none."], "caution": "Some of these results are doubtful; see the notes after them.", "structure": {"cell": {"a": 4.626, "b": 4.785, "c": 5.907, "alpha": 91.31, "beta": 111.52, "gamma": 118.05}, "sites": [["Na", "1a", 0, 0, 0], ["Mn", "1g", 0, 0.5, 0.5], ["C", "2i", 0.4832, 0.2518, 0.7162], ["O", "2i", 0.223, 0.2888, 0.7173], ["O", "2i", 0.2378, 0.4968, 0.2889], ["O", "2i", 0.4672, 0.9839, 0.7325]], "relaxed_in": "r²SCAN+U (U = 1.7 eV on Mn)", "starting_structure": "a calculated one, made by putting other elements into a structure from the Materials Project or the Crystallography Open Database and relaxing it with the learned potential PET-OMat"}, "values": {"electron_mass_mₑ": 17, "electron_masses_by_direction_mₑ": {"along a": 6.5, "at 28° from [01−1]": "over 50", "at 16° from the normal to the ab plane": "over 50"}, "electron_density_of_states_mass_mₑ": 19, "effective_density_of_conduction_states_at_300_K_per_cm3": 2.1e+21, "distance_to_the_next_conduction_band_of_its_spin_eV": 2.06, "hole_mass_mₑ": 24, "hole_masses_by_direction_mₑ": {"at 2° from b": 16, "at 26° from a": 21, "normal to the ab plane": "over 50"}, "hole_density_of_states_mass_mₑ": 21, "effective_density_of_valence_states_at_300_K_per_cm3": 2.4e+21, "distance_to_the_next_valence_band_of_its_spin_eV": 0.47}, "ground_state": {"method": "r²SCAN+U", "program": "dft", "energy_above_hull_meV_per_atom": 0, "magnetic_order": "antiferromagnetic"}, "notes_on_the_results": {"notes": ["Electrons: 6.53 mₑ along a, 52 at 28° from [01−1] and 220 at 16° from the normal to the ab plane, with a harmonic mean of 17.0. Their density-of-states mass, with all bands and valleys, is 18.8 mₑ. At the edge's own wavevector, the next band of its spin lies 2.23 eV higher. Among the states within 0.1 eV of the edge, that vertical distance falls to about 2.06 eV.", "Holes: 16.4 mₑ at 2° from b, 21.0 at 26° from a and 71 normal to the ab plane, with a harmonic mean of 24.5. Their density-of-states mass, with all bands and valleys, is 20.8 mₑ. At the edge's own wavevector, the next band of its spin lies 0.78 eV lower. Among the states within 0.1 eV of the edge, that vertical distance falls to about 0.47 eV.", "The gap of these bands, 1.53 eV, is well under HSE06's, 2.99, but HSE06 can overstate the gaps of such compounds, so either may be the nearer.", "The magnetic cell is twice as large as the crystal's primitive cell. That folds the bands, so the next band can be the same one, brought from another wavevector."], "on_the_method": {"known_error": "We have no test on magnets or on bands as narrow as its electrons' and holes', whose masses depend strongly on the functional and the U, and whose real carriers often hop as small polarons."}}, "run_times": {"this_property": ["r²SCAN+U single point with band energies, 5 runs (20 atoms, 192 k-points, spin-polarised): from 23 s (bands at 2 k-points) to 55 s (bands at 320 k-points) on 16 vCPUs (Intel Xeon), summing to 3.1 min.", "BoltzTraP2, band interpolation and Boltzmann transport (20 atoms, 4 bands, 409 irreducible k-points): 3 s on 4 vCPUs (AMD EPYC).", "Together these used 50 vCPU-minutes."]}}